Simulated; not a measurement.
{"series": "Exchange of iPr-fmd in M(iPr-fmd)3 with H2O, in the gas", "what_changes": "the central atom, M", "about": "These values are gathered from the members' own records, and the series may have further members that aren't given here. A pair of members is compared in the methods that have both. The methods disagree on it if two put it in opposite orders, each by more than any stated margin, and it's otherwise too close to tell if one is within that margin. Signs are counted likewise. A percentage is null where the mean size is within the margin. Agreement between methods doesn't show that they're right.", "quantities": [{"quantity": "the reaction's enthalpy at 298 K, in kJ/mol", "methods_and_checks": ["Single points, in Gaussian bases, on PBE0-D3(BJ) structures, with shared vibrational and spin–orbit terms. CCSD(T) is in a triple-zeta basis, with MP2's correction to quadruple zeta. A member may never have been made. The check that follows covers only the members that are marked as within it. On 30 measured exchange enthalpies (nearly all the mean, per ligand, of replacing all of a centre's halides, methyls or hydrides with HF or water), ωB97M-V is off by a mean of 5 kJ/mol (11%), and passes the marks that were set beforehand."], "members": [{"member": "Y(iPr-fmd)3", "ωB97M-V": 46.5, "PBE0-D3(BJ)": 42.6, "r²SCAN-D4": 35.8, "ωB97M(2)": 46.5}, {"member": "La(iPr-fmd)3", "ωB97M-V": 29.9, "PBE0-D3(BJ)": 30.0, "r²SCAN-D4": 22.5, "ωB97M(2)": 32.5}, {"member": "In(iPr-fmd)3", "ωB97M-V": 57.0, "PBE0-D3(BJ)": 52.6, "r²SCAN-D4": 48.8, "ωB97M(2)": 55.4}], "agreement": {"margin": 4.0, "all methods": {"on_each_member's_sign": {"agree": 3, "disagree": 0}, "on_each_pair's_order": {"agree": 3, "disagree": 0}}, "PBE0-D3(BJ) against ωB97M-V": {"on_each_member's_sign": {"agree": 3, "disagree": 0}, "on_each_pair's_order": {"agree": 3, "disagree": 0}, "mean_difference": -2.73, "mean_absolute_difference_as_percent_of_the_mean_size": 6.3, "mean_absolute_difference_in_changes_between_members_as_percent_of_their_mean_size": 16.6}, "r²SCAN-D4 against ωB97M-V": {"on_each_member's_sign": {"agree": 3, "disagree": 0}, "on_each_pair's_order": {"agree": 3, "disagree": 0}, "mean_difference": -8.77, "mean_absolute_difference_as_percent_of_the_mean_size": 19.7, "mean_absolute_difference_in_changes_between_members_as_percent_of_their_mean_size": 12.2}, "ωB97M(2) against ωB97M-V": {"on_each_member's_sign": {"agree": 3, "disagree": 0}, "on_each_pair's_order": {"agree": 3, "disagree": 0}, "mean_difference": 0.333, "mean_absolute_difference_as_percent_of_the_mean_size": 3.1, "mean_absolute_difference_in_changes_between_members_as_percent_of_their_mean_size": 15.5}}}, {"quantity": "the saddle point's enthalpy over the separate reactants at 298 K, in kJ/mol", "methods_and_checks": ["Single points, in Gaussian bases, on PBE0-D3(BJ) structures, with shared vibrational and spin–orbit terms. CCSD(T) is in a triple-zeta basis, with MP2's correction to quadruple zeta. A member may never have been made. The check that follows covers only the members that are marked as within it. A check on 9 measured activation energies (of β-hydride elimination from alkyls of B, Al and Ga, and of the decay of SiH4, Si2H6 and GeH4) missed its marks, as only 5 gave a saddle in PBE0. With ωB97M-V added for such saddles, 9 of the same cases give one, and ωB97M-V is off by a mean of 10 kJ/mol (6.3%), and most on Si2H6, whose saddle lies under its products. Its changes between like molecules are 83% off, and too few are clear for a verdict. Any complex of the two reactants isn't calculated here. Where a Lewis acid meets a base such as NH3 or H2O, the barrier from their complex can be higher by 100 kJ/mol or more."], "members": [{"member": "Y(iPr-fmd)3", "note": "PBE0-D3(BJ) gave no saddle here that could be followed down to both sides, so for this barrier the structures and vibrations of the saddle and the reactants are ωB97M-V's. The saddle lies below the separate reactants, which first bind to each other. In enthalpy the saddle lies below the separate products, so parting those takes more than this barrier.", "ωB97M-V": -41.8, "PBE0-D3(BJ)": -43.8, "r²SCAN-D4": -54.2, "ωB97M(2)": -38.0}, {"member": "La(iPr-fmd)3", "note": "The saddle lies below the separate reactants, which first bind to each other. In enthalpy the saddle lies below the separate products, so parting those takes more than this barrier.", "ωB97M-V": -59.6, "PBE0-D3(BJ)": -59.6, "r²SCAN-D4": -69.8, "ωB97M(2)": -56.2}, {"member": "In(iPr-fmd)3", "note": "PBE0-D3(BJ) gave no saddle here that could be followed down to both sides, so for this barrier the structures and vibrations of the saddle and the reactants are ωB97M-V's. The saddle lies below the separate reactants, which first bind to each other. In enthalpy the saddle lies below the separate products, so parting those takes more than this barrier.", "ωB97M-V": -35.3, "PBE0-D3(BJ)": -38.7, "r²SCAN-D4": -47.4, "ωB97M(2)": -31.5}], "agreement": {"margin": 4.0, "all methods": {"on_each_member's_sign": {"agree": 3, "disagree": 0}, "on_each_pair's_order": {"agree": 3, "disagree": 0}}, "PBE0-D3(BJ) against ωB97M-V": {"on_each_member's_sign": {"agree": 3, "disagree": 0}, "on_each_pair's_order": {"agree": 3, "disagree": 0}, "mean_difference": -1.8, "mean_absolute_difference_as_percent_of_the_mean_size": 4.0, "mean_absolute_difference_in_changes_between_members_as_percent_of_their_mean_size": 14.0}, "r²SCAN-D4 against ωB97M-V": {"on_each_member's_sign": {"agree": 3, "disagree": 0}, "on_each_pair's_order": {"agree": 3, "disagree": 0}, "mean_difference": -11.6, "mean_absolute_difference_as_percent_of_the_mean_size": 25.4, "mean_absolute_difference_in_changes_between_members_as_percent_of_their_mean_size": 9.1}, "ωB97M(2) against ωB97M-V": {"on_each_member's_sign": {"agree": 3, "disagree": 0}, "on_each_pair's_order": {"agree": 3, "disagree": 0}, "mean_difference": 3.67, "mean_absolute_difference_as_percent_of_the_mean_size": 8.0, "mean_absolute_difference_in_changes_between_members_as_percent_of_their_mean_size": 1.6}}}]}